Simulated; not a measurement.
{"formula": "Ca4MnFe3O10", "space_group": "P2_1/c", "property": "magnetic ordering temperature, exchange couplings and magnons", "method": {"name": "r²SCAN linear response, with a classical Monte Carlo", "program": "The DFT code and UppASD 6.0.2"}, "notes": ["These values belong to the calculated collinear order, which may well not be the real one, and another order would have others.", "The spins are turned slightly, with all the electrons free to relax, and the energy is mapped on E = −Σ J e·e over pairs of unit vectors, so a positive J favours parallel spins.", "The response leaves out the U with which the crystal was relaxed.", "The model leaves out anisotropy, which can hold a collinear order against a small gain.", "The Curie–Weiss temperature is much rougher than an ordering temperature, and can have the wrong sign where couplings compete.", "A coupling's neighbours are the number of such pairs that an atom of its first site has, on average.", "An element's sites are numbered as they come in the structure.", "The remaining notes are on the crystal's structure and ground state.", "In our tests on oxides, the gap in r²SCAN with a U missed measured ones by 0.5 eV on average, and was about as often too wide as too narrow.", "r²SCAN+U can choose the wrong magnetic order, or give one to a crystal that really has none."], "caution": "Some of these results are doubtful; see the notes after them.", "structure": {"cell": {"a": 5.524, "b": 5.382, "c": 15.967, "beta": 110.1}, "sites": [["Ca", "4e", 0.0879, 0.0291, 0.6098], ["Ca", "4e", 0.3716, 0.0255, 0.8905], ["Mn", "2a", 0, 0, 0], ["Fe", "2d", 0.5, 0, 0.5], ["Fe", "4e", 0.3134, 0.553, 0.7523], ["O", "4e", 0.0636, 0.0371, 0.1473], ["O", "4e", 0.2371, 0.7312, 0.0171], ["O", "4e", 0.2843, 0.2221, 0.0167], ["O", "4e", 0.297, 0.0251, 0.3639], ["O", "4e", 0.3734, 0.5966, 0.2496]], "relaxed_in": "r²SCAN+U (U = 1.7 eV on Mn and 2.5 eV on Fe)", "starting_structure": "a calculated one from the Materials Project"}, "values": {"neel_temperature_K": 329, "mean_field_temperature_K": 739, "curie_weiss_temperature_K": -705, "model_keeps_the_order": false, "magnon_bandwidth_meV": null, "mean_spins_with_what_they_induce_μB": {"Mn": 3.73, "Fe1": 4.74, "Fe2": 4.74}, "chief_couplings": [{"pair": "Fe2–Fe2", "distance_Å": 3.41, "neighbours": 2, "spins": "opposed", "J_meV": -70.4}, {"pair": "Fe1–Fe2", "distance_Å": 3.74, "neighbours": 2, "spins": "opposed", "J_meV": -53.6}, {"pair": "Mn–Fe2", "distance_Å": 3.81, "neighbours": 2, "spins": "opposed", "J_meV": -43.1}, {"pair": "Mn–Fe1", "distance_Å": 3.86, "neighbours": 2, "spins": "opposed", "J_meV": 1.9}, {"pair": "Mn–Fe1", "distance_Å": 3.86, "neighbours": 2, "spins": "opposed", "J_meV": -0.4}, {"pair": "Fe1–Fe1", "distance_Å": 7.71, "neighbours": 4, "spins": "parallel", "J_meV": -5.9}]}, "ground_state": {"method": "r²SCAN+U", "program": "dft", "energy_above_hull_meV_per_atom": 3, "magnetic_order": "antiferromagnetic"}, "notes_on_the_results": {"notes": ["In this calculation it is an insulator. The moments on O1 (0.21 μB) and O4 (0.11 μB) count as induced, and not as spins. Induced moments are by Hirshfeld's partitioning.", "All of one atom's couplings add up to: Mn +81.9, Fe1 +79.4, Fe2 +242 meV. In such a sum each counts as positive where it favours this order. The model fades them out between 7 and 14 Å, and each sum is of the faded ones, though the chief couplings are given whole. In the model, parallel spins lie 168 meV per spin above this order, with the structure held.", "Cooled in UppASD, the model ends in a spiral or canted state, 0.17 meV per spin below this order. That gain is 0.2% of the cooled state's energy. In that state the Fe1–Fe2 pairs at 3.74 Å that are opposed in this order have a mean cosine of −0.96, and the Fe1–Fe1 pairs at 7.71 Å that are parallel in this order have a mean cosine of +0.36.", "In a classical Monte Carlo (UppASD) the cooled state orders at 329 K, against 739 K in mean field. That state isn't the collinear order that was calculated, but is nearly level with it and has no net moment either, so its temperatures are taken for the crystal's.", "The response is on a k-mesh of 72 points, with a smearing of 0.05 eV.", "With the same couplings, quantum spins that all had one S would have mean-field and Curie–Weiss temperatures (S + 1)/S times as large as these classical ones. But the model's moments differ in size, and if the real spins do too, no such factor holds.", "For Cr, Mn, Fe and Ni, r²SCAN's couplings are usually too strong (judging by Alaei et al., arXiv:2504.15764). Classical spins order too low, which partly hides that in the temperature."]}, "run_times": {"this_property": ["r²SCAN single point (36 atoms, 32 k-points, spin-polarised, light settings): 41 s on 16 vCPUs (AMD EPYC).", "r²SCAN single point with exchange couplings (36 atoms, 72 k-points, spin-polarised): 12 min on 16 vCPUs (Intel Xeon).", "UppASD, classical Heisenberg Monte Carlo temperature scan with the model's ground state (8 spins and 824 couplings per cell, supercells of some thousands of spins): 2.8 min on 2 vCPUs (AMD EPYC).", "Together these used 3.5 vCPU-hours."]}}